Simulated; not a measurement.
{"formula": "TlAuNpTe3", "space_group": "P2_1/m", "property": "relaxed structure and formation energy", "method": {"name": "r²SCAN+rVV10", "program": "dft", "known_error": "On compounds of Pa to Cm in our tests, with or without rVV10, it missed over 50 measured formation enthalpies by 0.07 to 0.08 eV per atom and 147 volumes by 2.2% on average."}, "notes": ["A learned potential took the relaxation's first steps, and DFT finished it. No distortion of lower symmetry was looked for, except any that an order of spins or orbitals brings, so the crystal may be unstable against one.", "The values with spin–orbit coupling rest on a further run, with no atom moved and the spins started along c. All the others leave it out. With Pa to Cm we haven't tested the coupling's effect on the formation energy against measurement, and it can differ much between functionals and between programs.", "The hull is built from a list of measured and predicted phases of these elements, in the same method. Most of those were relaxed by a learned potential and then loosely by DFT, which in a few left the potential's cell as it was.", "In our tests the cohesive energies of 22 transition metals missed by 0.4 eV per atom on average, and a compound carries its elements' errors in proportion.", "In our tests the cohesive energies of Th to Cm missed by up to 1 eV per atom.", "Without spin–orbit coupling, which lowers free atoms of Tl, Pb, Bi and Po, the cohesive energy is too high.", "The states at the Fermi level are averaged over about 0.1 eV.", "A label such as Te1 counts that element's sites, in the structure's order.", "The formation energy is relative to hcp Tl, fcc Au, α-Np and trigonal Te.", "Our list of phases has no other structure of this formula, so none was compared.", "A partly filled 5f shell has several states in r²SCAN, and a calculation can end in one that is up to 0.1 eV per atom above the lowest, with another gap and another ranking of the magnetic orders. In our tests, r²SCAN's volumes for metals with moments on uranium, plutonium or americium ran from 6% too small to 15% too large.", "The moments on neptunium are the spins alone, without the orbital moment, which opposes the spin and is usually as large or larger. The real moments on neptunium, and their order, may be quite different, and in many such metals they vanish.", "Neptunium has no stable isotope, so this crystal is radioactive.", "DFT can miss strong correlation in the 5f bands of neptunium, so the real states at the Fermi level may be quite different.", "r²SCAN+rVV10 can give a metal moments that are too large, or that the real one lacks, and can choose the wrong order."], "caution": "Some of these results are doubtful; see the notes after them.", "values": {"formation_energy_eV_per_atom": -0.665, "energy_above_hull_meV_per_atom": 47, "cohesive_energy_eV_per_atom": 3.76, "band_gap_eV": 0.0, "states_at_fermi_level_per_eV_per_atom": 0.34, "unenhanced_sommerfeld_coefficient_mJ_per_K2_per_mol_of_atoms": 0.79, "density_g_per_cm3": 8.71, "volume_Å3_per_atom": 32.46, "magnetic_order": "ferromagnetic", "kind_of_order_is_decided_in_this_method": false, "net_moment_μB_per_formula_unit": 3.26, "formation_energy_with_spin_orbit_eV_per_atom": -0.618, "band_gap_with_spin_orbit_eV": 0.0, "states_at_fermi_level_with_spin_orbit_per_eV_per_atom": 0.35, "dimensions_of_bonding": 3, "is_polar": false, "nearest_neighbours_Å": {"Au–Te": 2.77, "Np–Te": 3.06, "Tl–Te": 3.43}, "neighbours": {"Tl": "7 Te (4 at 3.43, 1 at 3.45 and 2 at 3.53 Å)", "Au": "4 Te (2 at 2.77, 1 at 2.82 and 1 at 2.95 Å), 2 Au at 2.95 Å and 2 Np at 3.50 Å [AuTe₄ tetrahedron, angles 92 to 118°]", "Np": "6 Te at 3.06 to 3.11 Å and 2 Au at 3.50 Å [NpTe₆ octahedron, angles 86 to 99°]", "Te1": "1 Au at 2.82 Å, 2 Np at 3.08 Å and 3 Tl (2 at 3.43 and 1 at 3.45 Å)", "Te2": "3 Np (2 at 3.10 and 1 at 3.11 Å) and 2 Tl at 3.43 Å", "Te3": "3 Au (2 at 2.77 and 1 at 2.95 Å), 1 Np at 3.06 Å and 2 Tl at 3.53 Å"}, "lowest_mixture_of_other_formulas": [{"formula": "Np2Te5", "space_group": "Cmcm", "share_of_atoms": 0.389, "formation_energy_eV_per_atom": -1.069, "structure_is_by_analogy": true}, {"formula": "Tl9NpTe6", "space_group": "I4/m", "share_of_atoms": 0.296, "formation_energy_eV_per_atom": -0.52, "structure_is_by_analogy": true}, {"formula": "Au", "share_of_atoms": 0.167}, {"formula": "NpTe3", "space_group": "Cmcm", "share_of_atoms": 0.148, "formation_energy_eV_per_atom": -0.961, "structure_is_from": "the Materials Project"}], "energy_above_that_mixture_meV_per_atom": 47}, "structure": {"cell": {"a": 9.466, "b": 4.324, "c": 10.042, "beta": 108.62}, "sites": [["Tl", "2e", 0.1975, 0.25, 0.2302], ["Au", "2e", 0.0905, 0.25, 0.5855], ["Np", "2e", 0.6823, 0.25, 0.1622], ["Te", "2e", 0.0989, 0.25, 0.8683], ["Te", "2e", 0.5516, 0.25, 0.8364], ["Te", "2e", 0.7622, 0.25, 0.4821]], "relaxed_in": "r²SCAN+rVV10", "before_relaxation": {"source": "a calculated one from the Alexandria database", "space_group": "P2_1/m", "cell": {"a": 9.519, "b": 4.357, "c": 10.187, "beta": 108.88}, "sites": [["Tl", "2e", 0.2008, 0.25, 0.2343], ["Au", "2e", 0.0898, 0.25, 0.5914], ["Np", "2e", 0.6833, 0.25, 0.1631], ["Te", "2e", 0.1045, 0.25, 0.8713], ["Te", "2e", 0.5476, 0.25, 0.8426], ["Te", "2e", 0.7607, 0.25, 0.4753]]}}, "notes_on_the_results": {"notes": ["Through its 7 Te, Tl shares faces with 2 Tl, edges with 2 Tl, 3 Au and 4 Np, and corners with 3 Au and 6 Np. Through its 4 Te, Au shares edges with 3 Tl, 2 Au and 2 Np, and corners with 3 Tl, 2 Au (Au–Te–Au 103°) and 1 Np. Through its 6 Te, Np shares edges with 4 Tl, 2 Au and 4 Np, and corners with 6 Tl and 1 Au.", "The magnetic order is undecided, since the lowest states are too close to rank with confidence."]}, "run_times": {"relaxation_and_ground_state": ["The learned potential PET-OMat, first guess at the structure, which DFT may not use (12 atoms): 12 s on 4 vCPUs (AMD EPYC).", "r²SCAN+rVV10 single point (12 atoms, 24 k-points, spin-polarised): 4.1 min on 4 vCPUs (Intel Xeon).", "r²SCAN+rVV10 single point, 13 runs (spin-polarised, light settings): from 39 s (24 atoms, 60 k-points) to 33 min (48 atoms, 42 k-points) on 16 vCPUs, summing to 50 min.", "r²SCAN+rVV10 relaxation, 4 runs (spin-polarised): from 6.8 min (12 atoms, 240 k-points, 4 steps) to 9.4 min (12 atoms, 280 k-points, 4 steps) on 16 vCPUs (Intel Xeon), summing to 35 min.", "r²SCAN+rVV10 single point with band energies (12 atoms, 280 k-points, bands at 198 k-points, spin-polarised): 5.7 min on 16 vCPUs (Intel Xeon).", "r²SCAN+rVV10 single point with density of states (12 atoms, 48 k-points, 384-point k-mesh for the density of states, spin-polarised): 1.8 min on 16 vCPUs (Intel Xeon).", "r²SCAN+rVV10+SOC single point with density of states (12 atoms, 48 k-points, 384-point k-mesh for the density of states): 17 min on 16 vCPUs (AMD EPYC).", "Together these used 29 vCPU-hours."]}}